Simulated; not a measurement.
{"formula": "La3SeS2", "space_group": "P-3m1", "property": "plasma frequency and Fermi velocity", "method": {"name": "r²SCAN+rVV10", "program": "The DFT code and BoltzTraP2 26.3.1", "known_error": "In our tests on 28 metals, its plasma frequencies missed the measured ones by 13% in the median and were mostly too high, most of all in the magnets Fe and FeSn, at 1.7 and 2.6 times the measured."}, "notes": ["BoltzTraP2 interpolated the bands from 362 irreducible k-points. The sums over the Fermi surface are at 300 K, without spin–orbit coupling. The plasma frequency is Drude's, unscreened. All electrons are taken to have one mean free path λ, which isn't calculated. Correlations that make electrons heavier are left out."], "values": {"plasma_frequency_eV": 4.74, "rms_fermi_velocity_1e5_m_per_s": 6.27, "resistivity_times_mean_free_path_1e-16_ohm_m2": 14.8, "lowest_plasma_frequency_eV": 4.65, "highest_plasma_frequency_eV": 4.91, "resistivity_times_mean_free_path_along_best_axis_1e-16_ohm_m2": 14.3, "resistivity_times_mean_free_path_along_worst_axis_1e-16_ohm_m2": 15.1}, "structure": {"cell": {"a": 4.202, "c": 10.265}, "sites": [["La", "1a", 0, 0, 0], ["La", "2d", "1/3", "2/3", 0.3214], ["Se", "1b", 0, 0, 0.5], ["S", "2d", "1/3", "2/3", 0.8377]], "relaxed_in": "r²SCAN+rVV10", "starting_structure": "a calculated one from the Open Quantum Materials Database"}, "ground_state": {"method": "r²SCAN+rVV10", "program": "dft", "energy_above_hull_meV_per_atom": 3, "magnetic_order": "none"}, "notes_on_the_results": {"notes": ["The plasma frequency is 4.65 eV in the ab plane and 4.91 along c, with a root mean square of 4.74. On their own k-mesh, these sums have 0.57 states per eV and atom at the Fermi level.", "The resistivity times λ is 15.1 × 10⁻¹⁶ Ω m² in the ab plane and 14.3 along c, with a harmonic mean of 14.8."]}, "run_times": {"this_property": ["r²SCAN+rVV10 single point with band energies (6 atoms, 400 k-points, bands at 68 k-points): 13 s on 4 vCPUs (AMD EPYC).", "r²SCAN+rVV10 single point with band energies, 4 runs (6 atoms, 400 k-points): from 7 s (bands at 168 k-points) to 13 s (bands at 320 k-points) on 16 vCPUs (AMD EPYC), summing to 37 s.", "BoltzTraP2, band interpolation and Boltzmann transport, 3 runs (6 atoms): from 8 s (5 bands, 168 irreducible k-points) to 11 s (5 bands, 362 irreducible k-points) on 4 vCPUs (Intel Xeon), summing to 30 s.", "Together these used 13 vCPU-minutes."]}}